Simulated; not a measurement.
{"formula": "Hf3TiN4", "space_group": "R-3m", "property": "surface energy and work function", "of": {"face": "(0 0 0 1)", "termination": "half a plane of Hf, with N at 1.33 Å, Hf at 2.65 Å and N at 3.92 Å beneath it as cut"}, "method": {"name": "r²SCAN on a slab", "program": "dft", "known_error": "In our r²SCAN tests, work functions were 0.2 eV too low on average and up to 0.7 (37 faces of 16 crystals), and five elements' mean surface energies within 21% of measurement; compounds' are untested."}, "notes": ["The surface stress is rough: in our test on one face of a metal, it went from 0.8 to 1.9 N/m with the mesh and the thickness.", "The cut leaves half of one plane on each side, and a face that ends in a whole plane can have very different values.", "The cut breaks 57.8 Hf–Hf (3.16 to 3.22 Å) and 34.7 Hf–N (2.26 Å) bonds per nm², for the two new faces together.", "The slab is bare and stoichiometric. A learned potential (PET-OMat) chose its cut and starting positions, from which r²SCAN relaxed it. A reconstruction may have been missed, and no other thickness was tried.", "The values leave out spin–orbit coupling."], "values": {"surface_energy_J_per_m2": 2.86, "work_function_eV": 4.21, "tensile_surface_stress_averaged_over_directions_N_per_m": 1.4, "outer_atoms_move_out_from_slab_middle_A": {"Hf": -0.19}}, "structure": {"cell": {"a": 3.161, "c": 30.784}, "sites": [["Hf", "3a", 0, 0, 0], ["Hf", "6c", 0, 0, 0.2471], ["Ti", "3b", 0, 0, 0.5], ["N", "6c", 0, 0, 0.1274], ["N", "6c", 0, 0, 0.3764]], "relaxed_in": "r²SCAN", "starting_structure": "a calculated one from the Alexandria database", "slab": {"atoms": 32, "thickness_A": 20.5, "surface_cell": {"a": 3.16, "b": 5.48, "gamma": 90.0}}}, "ground_state": {"method": "r²SCAN", "program": "dft", "energy_above_hull_meV_per_atom": 43, "magnetic_order": "none"}, "notes_on_the_results": {"notes": ["Another cut of this face gives 2.78 J/m²."]}, "run_times": {"this_property": ["The learned potential PET-OMat, first guess at the structure, which DFT may not use (8 atoms): 9 s on 4 vCPUs (AMD EPYC).", "The learned potential PET-OMat, screening and relaxations of candidate slabs, 3 runs (at most 112 atoms): from 26 s (1 face) to 1.9 min (13 faces) on 16 vCPUs, summing to 3.3 min.", "r²SCAN relaxation in a fixed cell (40 atoms, 36 k-points, cell with vacuum, 6 steps): 30 s on 16 vCPUs (AMD EPYC).", "r²SCAN single point (40 atoms, 90 k-points, cell with vacuum): 4 s on one H100 GPU.", "r²SCAN single point (8 atoms, 2,700 k-points): 1.9 min on 4 vCPUs (Intel Xeon Platinum 8488C).", "r²SCAN relaxation in a fixed cell, 4 runs (32 atoms, cell with vacuum): from 52 s (84 k-points, 6 steps) to 2.1 min (48 k-points, 8 steps) on 16 vCPUs (AMD EPYC), summing to 5.7 min.", "r²SCAN single point, 6 runs: from 41 s (8 atoms, 2,592 k-points) to 2.5 min (32 atoms, 108 k-points, cell with vacuum) on 16 vCPUs (AMD EPYC), summing to 7.8 min.", "Together these used 4.7 vCPU-hours and 4 s of an H100.", "These runs were for 5 cuts of its faces together."]}}